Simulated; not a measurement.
{"formula": "La4AsS3", "space_group": "I4/mmm", "property": "plasma frequency and Fermi velocity", "method": {"name": "r²SCAN+rVV10", "program": "The DFT code and BoltzTraP2 26.3.1", "known_error": "In our tests on 28 metals, its plasma frequencies missed the measured ones by 13% in the median and were mostly too high, most of all in the magnets Fe and FeSn, at 1.7 and 2.6 times the measured."}, "notes": ["BoltzTraP2 interpolated the bands from 1590 irreducible k-points. The sums over the Fermi surface are at 300 K, without spin–orbit coupling. The plasma frequency is Drude's, unscreened. All electrons are taken to have one mean free path λ, which isn't calculated. Correlations that make electrons heavier are left out."], "values": {"plasma_frequency_eV": 4.94, "rms_fermi_velocity_1e5_m_per_s": 7.36, "resistivity_times_mean_free_path_1e-16_ohm_m2": 15.2, "lowest_plasma_frequency_eV": 4.77, "highest_plasma_frequency_eV": 5.02, "resistivity_times_mean_free_path_along_best_axis_1e-16_ohm_m2": 14.6, "resistivity_times_mean_free_path_along_worst_axis_1e-16_ohm_m2": 16.6}, "structure": {"cell": {"a": 5.951, "c": 11.882}, "sites": [["La", "4c", 0, 0.5, 0], ["La", "4e", 0, 0, 0.2518], ["As", "2a", 0, 0, 0], ["S", "2b", 0, 0, 0.5], ["S", "4d", 0, 0.5, 0.25]], "relaxed_in": "r²SCAN+rVV10", "starting_structure": "a calculated one from the Alexandria database"}, "ground_state": {"method": "r²SCAN+rVV10", "program": "dft", "energy_above_hull_meV_per_atom": 3, "magnetic_order": "none"}, "notes_on_the_results": {"notes": ["The plasma frequency is 5.02 eV in the ab plane and 4.77 along c, with a root mean square of 4.94. On their own k-mesh, these sums have 0.45 states per eV and atom at the Fermi level.", "The resistivity times λ is 14.6 × 10⁻¹⁶ Ω m² in the ab plane and 16.6 along c, with a harmonic mean of 15.2."]}, "run_times": {"this_property": ["r²SCAN+rVV10 single point with band energies (8 atoms, 200 k-points, bands at 46 k-points): 15 s on 4 vCPUs (AMD EPYC).", "r²SCAN+rVV10 single point with band energies, 8 runs (8 atoms, 200 k-points): from 8 s (bands at 100 k-points) to 44 s (bands at 1,590 k-points) on 16 vCPUs (AMD EPYC), summing to 2.9 min.", "BoltzTraP2, band interpolation and Boltzmann transport, 5 runs (8 atoms): from 6 s (5 bands, 46 irreducible k-points) to 19 s (6 bands, 1,590 irreducible k-points) on 4 vCPUs (Intel Xeon), summing to 47 s.", "Together these used 50 vCPU-minutes."]}}